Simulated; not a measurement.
{"formula": "RuBi4I2", "space_group": "I4/m", "property": "Seebeck coefficient against doping and temperature", "of": {"carriers": "electrons"}, "method": {"name": "Boltzmann equation at a constant relaxation time, on HSE06's bands with spin–orbit coupling, as our own script fitted them to its levels and r²SCAN's", "program": "The DFT code and BoltzTraP2 26.3.1", "known_error": "In our tests on 16 doped crystals with gaps under 1 eV in r²SCAN, it missed 66 measured coefficients by 20 μV/K in the median, and nine in ten by under 70. Our checks add no k-points between the lines that a note describes, so a value can occasionally be off by several times what they show, above all where many bands cross near an edge, as in a supercell."}, "notes": ["Each mass is that of one parabolic band with as many electrons and the same conductivity or Seebeck coefficient. Those are of the electrons alone, and count the undoped crystal's own among them.", "The values without an axis are for grains of all orientations side by side.", "While one sign of carrier conducts, the coefficient depends on how the relaxation time changes with energy, and not on its length. The second set of values has scattering in proportion to the density of states, which in doped crystals missed measurements by more, nearly always falling short, and sometimes had the wrong sign.", "The highest power factor is sought among the dopings of 10¹⁷ to 10²¹ per cm³ that give the coefficient the carriers' own sign, and leave the Fermi level within 0.5 eV of the gap.", "Doping only moves the Fermi level in the static crystal's bands, which is crude at 10²¹ per cm³. Phonon drag and polarons are left out, and whether the crystal can be so doped or so heated isn't calculated."], "caution": "Some of these results are doubtful; see the notes after them.", "structure": {"cell": {"a": 11.89, "c": 6.785}, "sites": [["Ru", "4e", 0, 0, 0.2098], ["Bi", "8h", 0.0923, 0.177, 0], ["Bi", "8h", 0.3334, 0.4349, 0], ["I", "8h", 0.1066, 0.6446, 0]], "relaxed_in": "r²SCAN+rVV10", "starting_structure": "a calculated one from the Materials Project"}, "values": {"net_doping_per_cm3": [1e+18, 1e+19, 1e+20, 1e+21], "seebeck_coefficient_microvolt_per_K": {"300 K": [-493, -303, -154, -36], "600 K": [-611, -418, -230, -65], "900 K": [-422, -449, -271, -85]}, "seebeck_coefficient_with_scattering_by_density_of_states_microvolt_per_K": {"300 K": [-399, -208, -77, -27], "600 K": [-524, -330, -160, -44], "900 K": [-475, -392, -213, -57]}, "seebeck_coefficient_by_axis_microvolt_per_K": {"a": {"300 K": [-500, -310, -161, -36], "600 K": [-617, -424, -234, -65], "900 K": [-430, -452, -273, -85]}, "c": {"300 K": [-482, -291, -141, -36], "600 K": [-600, -407, -222, -66], "900 K": [-407, -442, -266, -86]}}, "conductivity_over_relaxation_time_1e18_per_ohm_m_s": {"300 K": [0.037, 0.37, 3.5, 30], "600 K": [0.035, 0.34, 3.4, 29], "900 K": [0.11, 0.34, 3.1, 26]}, "conductivity_over_relaxation_time_by_axis_1e18_per_ohm_m_s": {"a": {"300 K": [0.034, 0.34, 3.4, 31], "600 K": [0.034, 0.33, 3.3, 29], "900 K": [0.1, 0.33, 3.1, 26]}, "c": {"300 K": [0.043, 0.43, 3.8, 29], "600 K": [0.037, 0.36, 3.5, 28], "900 K": [0.11, 0.34, 3.1, 26]}}, "undoped_seebeck_coefficient_microvolt_per_K": {"600 K": -482, "900 K": -375}, "undoped_seebeck_coefficient_with_scattering_by_density_of_states_microvolt_per_K": {"600 K": -686, "900 K": -479}, "undoped_seebeck_coefficient_by_axis_microvolt_per_K": {"a": {"600 K": -495, "900 K": -384}, "c": {"600 K": -460, "900 K": -357}}, "undoped_conductivity_over_relaxation_time_1e18_per_ohm_m_s": {"600 K": 0.0038, "900 K": 0.091}, "undoped_conductivity_over_relaxation_time_by_axis_1e18_per_ohm_m_s": {"a": {"600 K": 0.0037, "900 K": 0.089}, "c": {"600 K": 0.0041, "900 K": 0.093}}, "undoped_carriers_of_each_sign_per_cm3": {"600 K": 9e+16, "900 K": 2.4e+18}, "fermi_level_above_the_conduction_band_bottom_eV": {"300 K": [-0.07, -0.01, 0.07, 0.27], "600 K": [-0.22, -0.1, 0.03, 0.26], "900 K": [-0.31, -0.21, -0.02, 0.25]}, "conductivity_mass_in_electron_masses": {"300 K": [0.76, 0.77, 0.8, 0.93], "600 K": [0.82, 0.82, 0.83, 0.98], "900 K": [0.89, 0.89, 0.9, 1.1]}, "seebeck_mass_in_electron_masses": {"300 K": [0.99, 1.0, 1.4, 1.2], "600 K": [1.3, 1.3, 1.3, 1.1], "900 K": [1.2, 1.2, 1.2, 1.0]}, "highest_power_factor_over_relaxation_time_1e10_W_per_m_K2_s": {"300 K": 9.3, "600 K": 21, "900 K": 30}, "doping_at_that_power_factor_per_cm3": {"300 K": 2e+20, "600 K": 3e+20, "900 K": 3e+20}, "seebeck_coefficient_at_that_power_factor_microvolt_per_K": {"300 K": -120, "600 K": -155, "900 K": -170}, "gap_of_these_bands_eV": 0.83}, "ground_state": {"method": "r²SCAN+rVV10", "program": "dft", "energy_above_hull_meV_per_atom": 0, "magnetic_order": "none"}, "notes_on_the_results": {"notes": ["The bands are r²SCAN's, corrected by a fit to HSE06's own levels at 48 k-points. Near the edges the fit misses a point that is left out of it by about 8 meV, on average.", "The bands have a gap of 0.83 eV, against a gap of 0.61 eV in r²SCAN with spin–orbit coupling.", "Within 0.3 eV of their bottom, the conduction bands have minima at Γ (one valley) and at Γ (one valley, 0.17 eV higher).", "The sums count the calculated bands' states within 1.2 eV of the band edges, with BoltzTraP2's limit on the Fermi function's argument (fd._FD_XMAX) set to 60. For the second set, our script finds the mean squared velocity at each energy in bins of 0.005 meV, on up to eight randomly shifted k-meshes.", "BoltzTraP2 interpolated the bands from 419 k-points that symmetry leaves distinct, and misses further points near the edges by about 1 meV. The crystal's lattice planes lie up to 8.4 Å apart, so each k-point near a band edge was put on a line of 16 across the zone, at right angles to those planes. As a check, the sums were repeated with lines of half as many, with other random shifts. That changes the given tables of Seebeck coefficients and conductivities by 1% or less, with a coefficient's size taken as at least 86 μV/K and at most 500.", "The undoped crystal's own electrons and holes change the coefficient by 10 μV/K or more up to 10¹⁹ per cm³ at 900 K, and the second set's often at heavier doping and lower temperature too. Those values hang on the gap, and on giving electrons and holes the same relaxation time.", "The undoped values hang on the gap, and the coefficient above all on the assumption that electrons and holes have the same relaxation time. At 600 K they hold only for a perfect crystal, since a real one's defects can outnumber so few carriers. At 300 K so few carriers cross the gap that they aren't given.", "The remaining notes are on the crystal's structure and ground state.", "Spin–orbit coupling narrows the gap in r²SCAN+rVV10 little, if at all. In our tests on such compounds of Pb, Bi or Po, that gap was typically 20 to 30% narrower than HSE06's, which may itself be too wide."]}, "run_times": {"this_property": ["r²SCAN single point, 2 runs (14 atoms): 12 s (24 k-points) and 21 s (96 k-points) on 4 vCPUs (AMD EPYC).", "r²SCAN single point with band energies (14 atoms, 45 k-points, bands at 42 k-points): 12 s on 16 vCPUs (AMD EPYC).", "r²SCAN single point with band energies (14 atoms, 45 k-points, bands at 19 k-points): 20 s on 4 vCPUs (AMD EPYC).", "r²SCAN+SOC single point with band energies, 8 runs (14 atoms, 45 k-points): from 37 s (bands at 13 k-points) to 1.9 min (bands at 57 k-points) on 16 vCPUs (Intel Xeon), summing to 9.6 min.", "Gaussian-process model of a hybrid's correction to the bands, 4 runs: 2 s each on 4 vCPUs (AMD EPYC), summing to 8 s.", "HSE06+SOC single point with band energies, 7 runs (14 atoms, 3×3×3 k-mesh, bands at 6 k-points, light settings): 5.2 to 7.3 min each on 16 vCPUs (Intel Xeon), summing to 46 min.", "r²SCAN+SOC single point with band energies, 4 runs (14 atoms, 45 k-points): from 63 s (bands at 58 k-points) to 3.9 min (bands at 57 k-points) on 16 vCPUs (Intel Xeon), summing to 10 min.", "BoltzTraP2, band interpolation and Boltzmann transport, 2 runs (14 atoms, 10 bands): 12 s (419 irreducible k-points) and 12 s (271 irreducible k-points) on 4 vCPUs (AMD EPYC).", "BoltzTraP2, band interpolation and search for valleys (14 atoms, 10 bands, 195 irreducible k-points): 4 s on 4 vCPUs (AMD EPYC).", "Together these used 18 vCPU-hours."]}}